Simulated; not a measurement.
{"formula": "Y4Ti3GeO14", "space_group": "R-3m", "property": "point defect", "of": {"defect": "O vacancy", "site": ["O", "18h", 0.132, 0.868, 0.4435]}, "method": {"name": "DD-RSH-CAM supercell at one k-point, with the atoms held where r²SCAN left them after a search in PBEsol, and corrected for its size", "program": "Our DFT code for the hybrid's energies, with VASP 6.6.1 for the search and the defect's orbitals, our DFT code for the band gap and the permittivities, and pydefect 0.10.1 for the correction", "known_error": "Seven anion vacancies' levels were 0.2 eV from measured ones on average. Those checks against measurement, and any on this hybrid's levels in the notes, took its energies from VASP, and weren't repeated with our DFT code's, which are used here."}, "notes": ["Charges from +2 to 0 were calculated, in a supercell of 88 atoms whose images lie 10.1 Å apart. There, at one mean-value k-point, away from Γ, VASP relaxed nine defect structures with PBEsol, and then, with r²SCAN, the best at each charge that the defect held. A relaxation stops, often at its first step in the second functional, once it is predicted to gain under 4 meV more in the first or 8 meV in the second, and that gain is counted. One that runs out of steps may have up to 50 meV left. The size correction (after Kumagai and Oba) uses a static permittivity of 42 to 103 by axis. Of three sites it is on the one that is lowest at a charge of +2, by 0.18 and 3.24 eV in PBEsol. Its other charges were started only there, and on another site its levels may differ.", "The remaining notes are on the crystal's structure and ground state.", "In a wide-gap oxide of Ti, V, Nb, Ta, Mo or W, the gap in r²SCAN is typically 0 to 15% below the measured edge of absorption, by our tests."], "caution": "Some of these results are doubtful; see the notes after them.", "structure": {"cell": {"a": 7.116, "c": 17.373}, "sites": [["Y", "3a", 0, 0, 0], ["Y", "9d", 0.5, 0, 0.5], ["Ti", "9e", 0.5, 0, 0], ["Ge", "3b", 0, 0, 0.5], ["O", "6c", 0, 0, 0.1255], ["O", "18h", 0.132, 0.868, 0.4435], ["O", "18h", 0.1362, 0.8638, 0.6949]], "relaxed_in": "r²SCAN", "starting_structure": "a guess, made by putting other elements into another crystal's structure, and relaxing or resizing it with learned potentials"}, "values": {"host_band_gap_eV": 5.7, "stable_charges": [2, 1, 0], "further_charges_may_be_stable": true, "transition_levels": [{"charges": "+2/+1", "above_valence_band_eV": 4.3, "below_conduction_band_eV": 1.4}, {"charges": "+1/0", "above_valence_band_eV": 4.6, "below_conduction_band_eV": 1.1}]}, "ground_state": {"method": "r²SCAN", "program": "our DFT code", "energy_above_hull_meV_per_atom": 6, "magnetic_order": "none"}, "notes_on_the_results": {"notes": ["VASP then ran DD-RSH-CAM on four of the defect's structures and on the perfect cell, with the atoms held. Those are the states that were stable in r²SCAN or might become so, and the hybrid hasn't tested any other charge. The valence-band top is the perfect cell's highest level, moved by r²SCAN's step from its k-point to the true top, and the gap of 5.7 eV is DD-RSH-CAM's by our DFT code. DD-RSH-CAM's share of exact exchange falls from 100% at short range to 20% at long range, which is the inverse of the crystal's electronic permittivity, and is half way between at 0.3 Å. Where a band edge is made of d levels whose shell isn't full, DD-RSH-CAM's gap can be far too wide: by 1 to 3 eV in the monoxides from MnO to NiO (Liu et al., 2020, J. Phys.: Condens. Matter 32, 015502). In our tests it is 0.7 eV too wide in TiO₂, whose shell is empty, and in LiCoO₂, whose cobalt has no moment, it is 6.5 eV where HSE06 gives 4.2. Our DFT code then ran each of VASP's DD-RSH-CAM supercells again, with its own PAW files, starting from VASP's spins, and sought no other spin. The hybrid's energies and forces, the potentials for its size corrections and the perfect cell's levels are all our DFT code's. VASP's runs give only the shapes and heights of the defect's orbitals, which decide whether a state counts, and the atoms' shares of the spin.", "As the Fermi level rises through the gap, the defect's charge goes from +2 to +1, then 0. (+2/+1) lies 4.30 eV above the valence-band top and 1.40 eV below the conduction-band bottom. (+1/0) lies 4.60 eV above the valence-band top and 1.10 eV below the conduction-band bottom. No negative state was found to be stable in the gap.", "Counting from the valence-band top, the study from r²SCAN's energies, in HSE06's gap of 4.5 eV, has (+2/0) at 3.53 eV. That puts (+2/0) 0.96 eV below HSE06's conduction-band bottom.", "At a charge of +2, its nearest Ge (at first 1.90 Å away) moves about 0.2 Å outwards, and its nearest Ti (at first 1.96 Å away) moves about 0.25 Å outwards. At a charge of +1, with one unpaired electron and 90% of the atoms' spin on one Ti, its nearest Ge (at first 1.90 Å away) moves about 0.2 Å outwards, and its nearest Ti (at first 1.96 Å away) moves about 0.2 Å outwards. At a charge of 0, its nearest Ge (at first 1.90 Å away) moves about 0.25 Å inwards, and its nearest Ti (at first 1.96 Å away) moves about 0.1 Å outwards.", "At a charge of +2, DD-RSH-CAM leaves a force of 0.8 eV/Å, net of any in the perfect cell, on an atom, so that state might gain up to some tenths of an eV by relaxing.", "No run was made at a negative charge, since the search stops where PBEsol shows no level of the defect's own for more electrons, so such a state isn't ruled out."]}, "run_times": {"this_property": ["Our DFT code, r²SCAN DFPT permittivity and Born charges with their ground state (22 atoms, 50 k-points, further k-points of its own for the field's response): 19 s on 16 vCPUs (AMD EPYC).", "Our DFT code, RPA@r²SCAN dielectric matrix at one q-point with its ground state (22 atoms, 4 k-points, 1,059 empty bands, 150 eV screening cutoff): 28 s on 16 vCPUs (Intel Xeon).", "Our DFT code, DD-RSH-CAM single point (22 atoms, 3×3×3 k-mesh): 41 s on 16 vCPUs (Intel Xeon).", "Our DFT code, DD-RSH-CAM's screened stand-in single point with band energies (22 atoms, 3×3×3 k-mesh, bands at 2 k-points): 32 s on 16 vCPUs (AMD EPYC).", "Our DFT code, r²SCAN single point (22 atoms, 50 k-points): 5 s on 4 vCPUs (AMD EPYC).", "Our DFT code, HSE06 single point with band energies (22 atoms, 3×3×3 k-mesh, bands at 2 k-points): 47 s on 16 vCPUs (AMD EPYC).", "Our DFT code, r²SCAN single point with band energies (22 atoms, 4×4×4 k-mesh, bands at 4 k-points): 7 s on 4 vCPUs (AMD EPYC).", "Our DFT code, r²SCAN DFPT Γ-point phonons, permittivity and Born charges with their ground state (22 atoms, 50 k-points, further k-points of its own for the field's response): 40 s on 16 vCPUs (AMD EPYC).", "pydefect, finite-size charge corrections, 17 runs: 2 to 6 s each on 4 vCPUs, summing to 47 s.", "Our DFT code, DD-RSH-CAM single point of a supercell, 5 runs (1 k-point): from 4.3 min (87 atoms) to 11 min (87 atoms, spin-polarised) on 4 vCPUs (Intel Xeon), summing to 34 min.", "Its runs, timed or not, include those on the perfect crystal, and the semilocal search for the defect's structures."]}}